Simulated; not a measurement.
{"series": "Li in the voids of amorphous W–N", "what_changes": "the share of N", "about": "These values are gathered from the members' own records, and the series may have further members that aren't given here. A pair of members is compared in the methods that have both. The methods disagree on it if two put it in opposite orders, each by more than any stated margin, and it's otherwise too close to tell if one is within that margin. Signs are counted likewise. A percentage is null where the mean size is within the margin. Agreement between methods doesn't show that they're right.", "quantities": [{"quantity": "the mean solution energy of an extra atom that was put into a void, against its element, in eV", "methods_and_checks": ["Plane-wave PAW DFT, on paths that a learned potential proposed, in cells of 100 to 120 atoms that learned potentials quenched. The other methods are single points on them, and PBEsol's and RPBE's are scaled to their own volumes. This missed its check. It rests on three loose measurements of Cu's activation energy, with a mark of 25% on average. The last probably includes the energy of solution, and our mean top over the element is 58% under it. We found no value that we could use for amorphous Ta–N, Ta–Si–N, Ti–Si–N, W–N or a carbide. In 32 scored cases in metallic glasses the same barrier was on average 53% off, and too low in all. So these single hops' barriers and rates shouldn't be taken for those of long-range diffusion. No solution energy was checked. Sites differ, so in nitrides and carbides a case's mean solution energy has a standard error of about 0.24 eV (34% of its typical size), and its mean barrier one of 0.23 eV (18%). In other hosts those are 0.16 eV (26%) and 0.18 eV (16%)."]}, {"quantity": "the mean barrier of the lowest single hop that was found from where it came to rest, in eV", "methods_and_checks": ["Plane-wave PAW DFT, on paths that a learned potential proposed, in cells of 100 to 120 atoms that learned potentials quenched. The other methods are single points on them, and PBEsol's and RPBE's are scaled to their own volumes. This missed its check. It rests on three loose measurements of Cu's activation energy, with a mark of 25% on average. The last probably includes the energy of solution, and our mean top over the element is 58% under it. We found no value that we could use for amorphous Ta–N, Ta–Si–N, Ti–Si–N, W–N or a carbide. In 32 scored cases in metallic glasses the same barrier was on average 53% off, and too low in all. So these single hops' barriers and rates shouldn't be taken for those of long-range diffusion. No solution energy was checked. Sites differ, so in nitrides and carbides a case's mean solution energy has a standard error of about 0.24 eV (34% of its typical size), and its mean barrier one of 0.23 eV (18%). In other hosts those are 0.16 eV (26%) and 0.18 eV (16%)."], "members": [{"member": "amorphous W₄N", "note": "Its record has doubts on 1 of 6 places.", "r²SCAN": 1.41, "PBEsol": 1.35, "RPBE": 1.26}, {"member": "amorphous W₂N", "note": "Its record has doubts on 4 of 6 places.", "r²SCAN": 1.38, "PBEsol": 1.39, "RPBE": 1.25}, {"member": "amorphous WN", "r²SCAN": 1.28, "PBEsol": 1.34, "RPBE": 1.1}], "agreement": {"margin": 0.05, "all methods": {"on_each_member's_sign": {"agree": 3, "disagree": 0}, "on_each_pair's_order": {"agree": 0, "disagree": 0, "too_close_to_tell": 3}}, "PBEsol against r²SCAN": {"on_each_member's_sign": {"agree": 3, "disagree": 0}, "on_each_pair's_order": {"agree": 0, "disagree": 0, "too_close_to_tell": 3}, "mean_difference": 0.00333, "mean_absolute_difference_as_percent_of_the_mean_size": 3.2, "mean_absolute_difference_in_changes_between_members_as_percent_of_their_mean_size": 92.3}, "RPBE against r²SCAN": {"on_each_member's_sign": {"agree": 3, "disagree": 0}, "on_each_pair's_order": {"agree": 2, "disagree": 0, "too_close_to_tell": 1}, "mean_difference": -0.153, "mean_absolute_difference_as_percent_of_the_mean_size": 11.3, "mean_absolute_difference_in_changes_between_members_as_percent_of_their_mean_size": 38.5}}}, {"quantity": "the mean energy at that hop's top, against the guest's element, in eV", "methods_and_checks": ["Plane-wave PAW DFT, on paths that a learned potential proposed, in cells of 100 to 120 atoms that learned potentials quenched. The other methods are single points on them, and PBEsol's and RPBE's are scaled to their own volumes. This missed its check. It rests on three loose measurements of Cu's activation energy, with a mark of 25% on average. The last probably includes the energy of solution, and our mean top over the element is 58% under it. We found no value that we could use for amorphous Ta–N, Ta–Si–N, Ti–Si–N, W–N or a carbide. In 32 scored cases in metallic glasses the same barrier was on average 53% off, and too low in all. So these single hops' barriers and rates shouldn't be taken for those of long-range diffusion. No solution energy was checked. Sites differ, so in nitrides and carbides a case's mean solution energy has a standard error of about 0.24 eV (34% of its typical size), and its mean barrier one of 0.23 eV (18%). In other hosts those are 0.16 eV (26%) and 0.18 eV (16%)."], "members": [{"member": "amorphous W₄N", "note": "Its record has doubts on 1 of 6 places.", "r²SCAN": 1.57, "PBEsol": 1.46, "RPBE": 1.51}, {"member": "amorphous W₂N", "note": "Its record has doubts on 4 of 6 places.", "r²SCAN": 0.38, "PBEsol": 0.44, "RPBE": 0.44}, {"member": "amorphous WN", "r²SCAN": 0.04, "PBEsol": 0.09, "RPBE": 0.13}], "agreement": {"margin": 0.05, "all methods": {"on_each_member's_sign": {"agree": 2, "disagree": 0, "too_close_to_tell": 1}, "on_each_pair's_order": {"agree": 3, "disagree": 0}}, "PBEsol against r²SCAN": {"on_each_member's_sign": {"agree": 2, "disagree": 0, "too_close_to_tell": 1}, "on_each_pair's_order": {"agree": 3, "disagree": 0}, "mean_difference": 0.0, "mean_absolute_difference_as_percent_of_the_mean_size": 11.1, "mean_absolute_difference_in_changes_between_members_as_percent_of_their_mean_size": 11.1}, "RPBE against r²SCAN": {"on_each_member's_sign": {"agree": 2, "disagree": 0, "too_close_to_tell": 1}, "on_each_pair's_order": {"agree": 3, "disagree": 0}, "mean_difference": 0.03, "mean_absolute_difference_as_percent_of_the_mean_size": 10.6, "mean_absolute_difference_in_changes_between_members_as_percent_of_their_mean_size": 9.8}}}]}